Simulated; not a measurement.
{"formula": "Ti3Cu4Si6", "space_group": "I4/mmm", "property": "optical response and colour of a metal", "method": {"name": "r²SCAN", "program": "dft", "known_error": "In our tests on 21 metals, its reflectance near 633 nm missed the measured one by 4 percentage points in the median, but by 19 to 28 in copper, TiN and AuAl₂, and in an earlier test by 38 in VN."}, "notes": ["The spectrum is that of independent particles, without local fields or spin–orbit coupling. The free electrons' damping isn't calculated, but taken as 0.1 eV. The transitions between bands are smeared by 0.1 eV, and their lifetimes, which would smooth peaks and dips, are left out.", "A reflectance is a flat surface's at normal incidence, and the colour is that of its mirror reflection in daylight. They and ε are means over polarisations. The film is free-standing and has that mean ε, and the sunlight is AM1.5G. The sphere is far smaller than the wavelength, and a value for a range is a mean over photon energy.", "r²SCAN puts the filled d bands of Cu too high, so any transitions from them begin too low, in a true metal by some tenths of an eV.", "The lowest plasmon is taken as the first energy at which ε₁ rises through zero with an ε₂ under 2, or under 5 if that zero is sharp. The strongest peak of energy loss can lie far higher. Over 8 eV ε₁ often grazes zero, so the plasmon can be many eV wide, and another zero could have counted. Its energy hasn't been tested against measurement."], "values": {"unscreened_plasma_energy_of_free_electrons_eV": 3.11, "least_unscreened_plasma_energy_over_polarisations_eV": 2.17, "polarisation_of_plasmon_and_onset": "across c", "lowest_plasmon_eV": 18.77, "interband_onset_eV": null, "reflectance_percent": {"450 nm": 51, "550 nm": 54, "633 nm": 54, "650 nm": 54}, "permittivity_at_633_nm": {"ε1": 3.9, "ε2": 24}, "interband_ε2": {"0.5 eV": 40, "0.75 eV": 46, "1 eV": 45, "1.25 eV": 36, "1.5 eV": 31, "2 eV": 24, "3 eV": 17, "5 eV": 12}, "colour_CIELAB": {"L*": 78, "a*": -1, "b*": 3, "C*": 3}, "sunlight_absorbed_by_an_opaque_piece_percent": 43, "daylight_through_a_10_nm_film_percent": 20, "width_of_hyperbolic_range_eV": 0.0, "absorption_of_a_small_sphere_in_water_um2_per_um3": {"400 to 700 nm": 12, "700 to 1350 nm": 4.1}, "mean_interband_ε2_from_800_to_2500_nm": 40}, "structure": {"cell": {"a": 3.581, "c": 27.262}, "sites": [["Ti", "2a", 0, 0, 0], ["Ti", "4e", 0, 0, 0.3222], ["Cu", "8g", 0, 0.5, 0.0947], ["Si", "4d", 0, 0.5, 0.25], ["Si", "4e", 0, 0, 0.1544], ["Si", "4e", 0, 0, 0.4587]], "relaxed_in": "r²SCAN", "starting_structure": "a guess, made by putting other elements into another crystal's structure, and relaxing or resizing it with learned potentials"}, "ground_state": {"method": "r²SCAN", "program": "dft", "energy_above_hull_meV_per_atom": 11, "magnetic_order": "none"}, "notes_on_the_results": {"notes": ["The free electrons' plasma energy is 3.11 eV (3.5 across c and 2.2 along c). The plasmon is given for light polarised across c, where the crystal conducts best. That polarisation's ε₁ first rises through zero at 0.51 eV, but with an ε₂ of 36 that is too damped to count as a plasmon. The lowest zero that is sharp, or has little loss, is the plasmon at 18.77 eV.", "Up to 8 eV, the mean ε₂ of the transitions between bands has a local peak of 45 at 0.9 eV. For light polarised across c, the ε₂ of the transitions between bands is already over 1 at 0.3 eV, the lowest energy that is looked at, so no onset is given. A clear window, in which it stays under 1 just above the plasmon, is looked for only where the plasmon lies under 5 eV.", "At 633 nm, depending on the polarisation, it reflects 55% across c and 52% along c, a contrast of 4 points by the unrounded values.", "The absorption of a small sphere of it in water has no strong, clear peak between 0.5 and 5 eV, but rises to 42 μm² per μm³ by 5 eV. The sphere's plasmon needs ε₁ near −3.5 and a small ε₂.", "From 4.01 eV to 4.66 eV, ε₁ is negative for one polarisation and positive for another, and that is the widest of several such stretches. But to count as hyperbolic it has to be larger in size than ε₂ in both, and no such range is 0.05 eV wide. Within that stretch it comes nearest at 4.44 eV, where ε is −2.6 + 12i across c and 1.1 + 13i along c."]}, "run_times": {"this_property": ["r²SCAN single point with independent-particle optics (13 atoms, 324 k-points, 162-point k-mesh for the optics, 139 bands, k·p interpolation between the k-points): 96 s on 4 vCPUs (AMD EPYC)."]}}